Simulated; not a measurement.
{"formula": "Ni4Rh2Zn", "space_group": "C2/m", "property": "relaxed structure and formation energy", "method": {"name": "r²SCAN", "program": "dft", "known_error": "On magnetic metals in our tests, it missed measured formation enthalpies by 0.08 eV per atom and volumes by 2% on average. Its competing phases and elements may have used any of our builds. Put on one zero, their energies agreed within 0.13 meV per atom in nine of ten, but about one magnetic run in fifty ended in another state."}, "notes": ["A learned potential took the relaxation's first steps, and DFT finished it. No distortion of lower symmetry was looked for, except any that an order of spins or orbitals brings, so the crystal may be unstable against one.", "The hull is built from a list of measured and predicted phases of these elements, in the same method. Most of those were relaxed by a learned potential and then loosely by DFT, which in a few left the potential's cell as it was.", "In our tests the cohesive energies of 22 transition metals missed by 0.4 eV per atom on average, and a compound carries its elements' errors in proportion.", "The states at the Fermi level are averaged over about 0.1 eV.", "A label such as Ni1 counts that element's sites, in the structure's order.", "The formation energy is relative to ferromagnetic fcc Ni, fcc Rh and hcp Zn.", "Our list of phases has no other structure of this formula, so none was compared.", "The calculation leaves out spin–orbit coupling, which is strong on Rh, and can change or remove the moments, and with them the order and any gap.", "r²SCAN can give a metal moments that are too large, or that the real one lacks, and can choose the wrong order."], "structure": {"cell": {"a": 8.137, "b": 3.606, "c": 5.75, "beta": 97.76}, "sites": [["Ni", "4i", 0.1439, 0, 0.4302], ["Ni", "4i", 0.2867, 0, 0.8516], ["Rh", "4i", 0.423, 0, 0.2845], ["Zn", "2a", 0, 0, 0]], "relaxed_in": "r²SCAN", "before_relaxation": {"source": "a calculated one from the Alexandria database", "space_group": "C2/m", "cell": {"a": 8.242, "b": 3.647, "c": 5.813, "beta": 97.67}, "sites": [["Ni", "4i", 0.1439, 0, 0.4284], ["Ni", "4i", 0.2864, 0, 0.8518], ["Rh", "4i", 0.4232, 0, 0.2855], ["Zn", "2a", 0, 0, 0]]}}, "values": {"formation_energy_eV_per_atom": -0.072, "energy_above_hull_meV_per_atom": 54, "cohesive_energy_eV_per_atom": 4.5, "band_gap_eV": 0.0, "states_at_fermi_level_per_eV_per_atom": 0.8, "unenhanced_sommerfeld_coefficient_mJ_per_K2_per_mol_of_atoms": 1.89, "density_g_per_cm3": 10.05, "volume_Å3_per_atom": 11.94, "magnetic_order": "ferromagnetic", "kind_of_order_is_decided_in_this_method": true, "net_moment_μB_per_formula_unit": 4.4, "dimensions_of_bonding": 3, "is_polar": false, "nearest_neighbours_Å": {"Ni–Rh": 2.52, "Ni–Zn": 2.57}, "neighbours": {"Ni1": "5 Rh (1 at 2.52, 2 at 2.55 and 2 at 2.60 Å), 6 Ni (3 at 2.54, 2 at 2.55 and 1 at 2.58 Å) and 1 Zn at 2.59 Å [cuboctahedron]", "Ni2": "4 Rh (2 at 2.53, 1 at 2.58 and 1 at 2.59 Å), 5 Ni (3 at 2.54 and 2 at 2.61 Å) and 3 Zn (2 at 2.57 and 1 at 2.59 Å) [cuboctahedron]", "Rh": "9 Ni at 2.52 to 2.60 Å, 2 Zn at 2.57 Å and 1 Rh at 2.62 Å [cuboctahedron]", "Zn": "8 Ni (4 at 2.57 and 4 at 2.59 Å) and 4 Rh at 2.57 Å [cuboctahedron]"}, "shortest_distances_of_other_pairs_Å": {"Zn–Zn": 3.61}, "lowest_mixture_of_other_formulas": [{"formula": "Ni4Rh", "space_group": "I4/m", "share_of_atoms": 0.714, "formation_energy_eV_per_atom": -0.002, "structure_is_from": "Alexandria"}, {"formula": "RhZn", "space_group": "Pm-3m", "share_of_atoms": 0.286, "formation_energy_eV_per_atom": -0.436, "structure_is_from": "the Materials Project"}], "energy_above_that_mixture_meV_per_atom": 54}, "run_times": {"relaxation_and_ground_state": ["The learned potential PET-OMat, first guess at the structure, which DFT may not use (7 atoms): 8 s on 4 vCPUs (Intel Xeon).", "r²SCAN single point, 14 runs (7 atoms): from 9 s (400 k-points, light settings) to 43 s (400 k-points, spin-polarised, light settings) on 4 vCPUs (AMD EPYC), summing to 5.6 min.", "r²SCAN single point, 27 runs (spin-polarised): from 11 s (14 atoms, 200 k-points, light settings) to 44 s (14 atoms, 240 k-points, light settings) on 16 vCPUs (AMD EPYC), summing to 8.2 min.", "r²SCAN relaxation, 2 runs (spin-polarised, 5 steps): 17 s (7 atoms, 480 k-points) and 26 s (14 atoms, 240 k-points) on 16 vCPUs (AMD EPYC).", "r²SCAN single point with band energies, 2 runs (7 atoms, 1,120 k-points, bands at 355 k-points, spin-polarised): 25 s each on 16 vCPUs (AMD EPYC).", "Together these used 3.0 vCPU-hours."]}}